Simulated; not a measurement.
{"formula": "C18H16N4Pt", "space_group": "C2/c", "property": "relaxed structure and formation energy", "method": {"name": "r²SCAN+rVV10", "program": "dft", "known_error": "On molecular and organic crystals with hydrogen in our tests, none with a Hubbard U, it put 14 formation energies 0.1 eV per atom below their measured enthalpies, and made volumes 5% too small, on average. Its competing phases and elements may have used any of our builds. Put on one zero, their energies agreed within 0.13 meV per atom in nine of ten, but about one magnetic run in fifty ended in another state."}, "notes": ["The values with spin–orbit coupling rest on a further run, with no atom moved. All the others leave it out.", "The hull is built from a list of measured and predicted phases of these elements, in the same method. Most of those were relaxed by a learned potential and then loosely by DFT, which in a few left the potential's cell as it was.", "In our tests the cohesive energies of 22 transition metals missed by 0.4 eV per atom on average, and a compound carries its elements' errors in proportion.", "The formation energy leaves out zero-point energy, which matters with so much hydrogen.", "The cohesive energy is relative to free atoms, and not to free molecules.", "An organic compound can lie far above the hull and still keep, since its bonds change only over high barriers.", "The groups are judged by their atoms' distances, and leave out bonds to metals.", "A label such as N1 counts that element's sites, in the structure's order.", "Our list of phases has no other structure of this formula, so none was compared.", "In a crystal of molecules, the gap in r²SCAN+rVV10 was typically 35 to 45% narrower than by G₀W₀ in our tests."], "values": {"formation_energy_eV_per_atom": 0.006, "energy_above_hull_meV_per_atom": 189, "cohesive_energy_eV_per_atom": 5.16, "band_gap_eV": 2.99, "gap_is_direct": false, "least_direct_gap_eV": 3.07, "density_g_per_cm3": 2.13, "volume_Å3_per_atom": 9.66, "magnetic_order": "none", "formation_energy_with_spin_orbit_eV_per_atom": 0.006, "band_gap_with_spin_orbit_eV": 2.98, "least_direct_gap_with_spin_orbit_eV": 3.06, "covalent_groups_of_non_metals_per_formula_unit": {"C14H12N2": 1, "CN": 2, "C2H4": 1}, "dimensions_of_bonding": 0, "is_polar": false, "nearest_neighbours_Å": {"H–C": 1.08, "N–C": 1.16, "C–C": 1.36, "Pt–C": 1.99}, "neighbours": {"N1": "2 C at 1.33 and 1.35 Å (120° apart) and 1 Pt at 2.22 Å", "N2": "1 C at 1.16 Å", "H1, H2, H3, H4, H5, H6, H7 and H8": "1 C at 1.08 to 1.09 Å", "Pt": "4 C (2 at 1.99 and 2 at 2.09 Å) and 2 N at 2.22 Å", "C1, C7 and C9": "1 H at 1.08 Å and 2 C at 1.36 to 1.42 Å (C–C–C 119 to 121°)", "C2 and C6": "1 N at 1.33 to 1.35 Å and 2 C at 1.41 to 1.49 Å", "C3": "2 H at 1.08 and 1.09 Å (113° apart), 1 C at 1.43 Å and 1 Pt at 2.09 Å (C–C–Pt 70°)", "C4": "3 C (2 at 1.41 and 1 at 1.42 Å)", "C5": "1 N at 1.16 Å and 1 Pt at 1.99 Å (N–C–Pt 178°)", "C8": "3 H at 1.09 Å and 1 C at 1.49 Å"}, "lowest_mixture_of_other_formulas": [{"formula": "C", "share_of_atoms": 0.436}, {"formula": "NH3", "space_group": "P2_13", "share_of_atoms": 0.41, "formation_energy_eV_per_atom": -0.365, "structure_is_from": "the Materials Project"}, {"formula": "CH4", "space_group": "I-43m", "share_of_atoms": 0.128, "formation_energy_eV_per_atom": -0.258, "structure_is_from": "the Materials Project"}, {"formula": "Pt", "share_of_atoms": 0.026}], "energy_above_that_mixture_meV_per_atom": 189}, "structure": {"cell": {"a": 14.481, "b": 11.023, "c": 9.885, "beta": 107.29}, "sites": [["N", "8f", 0.0656, 0.1725, 0.3796], ["N", "8f", 0.168, 0.3439, 0.1085], ["H", "8f", 0.0184, 0.4662, 0.9127], ["H", "8f", 0.0648, 0.2422, 0.8663], ["H", "8f", 0.0956, 0.3381, 0.6011], ["H", "8f", 0.1108, 0.4665, 0.8233], ["H", "8f", 0.1718, 0.1258, 0.0679], ["H", "8f", 0.1782, 0.3594, 0.5049], ["H", "8f", 0.2164, 0.2875, 0.6744], ["H", "8f", 0.2197, 0.0762, 0.6839], ["Pt", "4e", 0, 0.333, 0.25], ["C", "8f", 0.0352, 0.1584, 0.8135], ["C", "8f", 0.0355, 0.064, 0.3179], ["C", "8f", 0.0367, 0.4889, 0.8173], ["C", "8f", 0.0714, 0.0473, 0.8827], ["C", "8f", 0.1056, 0.3372, 0.1599], ["C", "8f", 0.1291, 0.1765, 0.5085], ["C", "8f", 0.1412, 0.042, 0.0165], ["C", "8f", 0.1574, 0.297, 0.5764], ["C", "8f", 0.1681, 0.0688, 0.5794]], "relaxed_in": "r²SCAN+rVV10", "before_relaxation": {"source": "a measured one from the Crystallography Open Database", "space_group": "C2/c", "cell": {"a": 15.265, "b": 11.115, "c": 10.178, "beta": 109.7}, "sites": [["N", "8f", 0.0642, 0.1768, 0.3801], ["N", "8f", 0.1587, 0.3409, 0.1188], ["H", "8f", 0.0205, 0.4727, 0.916], ["H", "8f", 0.0592, 0.2365, 0.8648], ["H", "8f", 0.0952, 0.3493, 0.5753], ["H", "8f", 0.1045, 0.4717, 0.834], ["H", "8f", 0.1682, 0.1191, 0.072], ["H", "8f", 0.1952, 0.3475, 0.52], ["H", "8f", 0.2021, 0.2833, 0.6853], ["H", "8f", 0.2142, 0.0735, 0.6828], ["Pt", "4e", 0, 0.3344, 0.25], ["C", "8f", 0.0332, 0.1519, 0.8145], ["C", "8f", 0.0338, 0.0661, 0.3163], ["C", "8f", 0.0355, 0.4878, 0.818], ["C", "8f", 0.0685, 0.044, 0.8831], ["C", "8f", 0.1009, 0.3381, 0.1648], ["C", "8f", 0.1273, 0.18, 0.5086], ["C", "8f", 0.1374, 0.0377, 0.0182], ["C", "8f", 0.1568, 0.2975, 0.5767], ["C", "8f", 0.1639, 0.07, 0.5786]]}}, "measured": ["Measured at 295 K: a = 15.265 Å, b = 11.115 Å, c = 10.178 Å and β = 109.70° (Tuzi and Panunzi, Acta Crystallographica C, 1996; COD 2005596). The relaxed volume is 7.3% smaller. In the measured cell, the relaxed fractional coordinates put every atom but H within 0.21 Å of its measured place, and every H within 0.29 Å. A measured place of H is often rough, above all where it was found with X-rays, which hardly see H and put it too near the atom that it is bonded to. One C atom's nearest N in the measured crystal lies at 1.13 Å, and in the relaxed one those two lie 1.16 Å apart. One C atom's nearest C in the measured crystal lies at 1.34 Å, and in the relaxed one those two lie 1.37 Å apart. Either the calculation or the measurement may be at fault, since published coordinates are often much less sure than the cell."], "notes_on_the_results": {"notes": ["DFT reaches this structure both by itself and after a learned potential has taken the relaxation's first steps. No distortion of lower symmetry was looked for, except any that an order of spins or orbitals brings, so the crystal may be unstable against one.", "Its volume ends 7% smaller than in the measured structure from which it began. The calculation leaves out thermal and zero-point expansion.", "The strongest bonds, judged by their lengths, form separate PtC₁₈N₄H₁₆ groups, and the shortest contact between those is H–H at 2.09 Å. Between atoms other than H it is N–C at 3.35 Å.", "The formation energy is relative to N₂ molecules, H₂ molecules, fcc Pt and graphite.", "No moments survive from a start with parallel spins.", "The band gap is indirect, from the zone-boundary point k = (1, 0, 0) to a point near k = (0.38, 0.02, −0.55). The least direct gap lies at a point near k = (0.73, 0, 0.09). Here k is in the reciprocal axes of the conventional cell."]}, "run_times": {"relaxation_and_ground_state": ["The learned potential PET-MAD, first guess at the structure, which DFT may not use (78 atoms): 50 s on 4 vCPUs (AMD EPYC).", "r²SCAN+rVV10 single point, 3 runs (78 atoms): from 14 s (9 k-points) to 24 s (12 k-points, spin-polarised) on 16 vCPUs (Intel Xeon), summing to 61 s.", "r²SCAN+rVV10 relaxation, 5 runs (78 atoms): from 14 s (12 k-points, 2 steps) to 51 s (48 k-points, 2 steps) on 16 vCPUs (Intel Xeon), summing to 2.9 min.", "r²SCAN+rVV10 single point with band energies, 3 runs (78 atoms, 12 k-points): from 33 s (bands at 48 k-points) to 46 s (bands at 54 k-points) on 16 vCPUs (Intel Xeon), summing to 2.0 min.", "r²SCAN+rVV10+SOC single point with band energies (78 atoms, 9 k-points, bands at 12 k-points): 27 s on 16 vCPUs (Intel Xeon).", "Together these used 1.8 vCPU-hours."]}}